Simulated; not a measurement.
{"step": "B2* → 2 B*", "face": "Mo(321)", "about": "Part of a survey of atoms and small clusters of C, B, Si and P, some with N or O, which a precursor or co-reactant might leave in the thermal atomic layer deposition of Mo on itself. The slab was cut from the crystal at rev-vdW-DF2's lattice (a = 3.149 Å), and is 8.2 Å thick, with its lowest 45% of atoms held. It has narrow (110) terraces, between close-packed steps. In rev-vdW-DF2's tests of this slab with Cl, CO and an adatom, a finer k-mesh than the energies' moved an energy of adsorption by up to 0.02 eV (0.9%), a wider cell (where the site was the same) by 0.010 eV (0.5%), and more held layers by 0.007 eV (0.4%), where the percentages are of those energies' mean size.", "method": "Plane-wave PAW DFT in our DFT code. rev-vdW-DF2 made the structures and vibrations, from starts that learned potentials proposed, and r²SCAN+rVV10, optB88-vdW and RPBE are single points on those structures. optB88-vdW is close kin to rev-vdW-DF2, so their agreement shows little, and RPBE has no dispersion, so it binds large fragments too weakly. A star marks what is adsorbed. Each fragment is alone in its cell on a clean face, where a film that grows is crowded and rough. Energies are electronic, with no zero-point energy unless they say so. The slab is Mo66, with its lowest 30 atoms held, in a cell of 1.11 nm² by 22.5 Å, with a dipole correction. Its k-mesh is 2×2 shifted for structures and 3×3 for energies, which are extrapolated from a Gaussian smearing of 0.2 eV. Each energy had a search for lower electronic states. rev-vdW-DF2's also tested for a magnet, and the other methods have spin only where it found one. Wavenumbers are with the slab held still, so by the reduced mass the stretch of a bond to one of its atoms is too low, by up to about half where that atom is much the lighter. Reactants and products are each at their lowest found, and apart, from runs that aren't among those timed here. Atoms count as bonded within 1.22 times the sum of their covalent radii plus 0.1 Å, and hollows of different stacking aren't told apart.", "search": "The learned potential PET-MAD began 18 scans and 40 guesses with the bonds half made, and refined the lowest, which it also tried at 24 other places. Another learned potential climbed from 32 copies of the lowest tops. DFT tried 2 of the lowest paths, and a lower one may exist. Moves between sites and conformers are taken to be faster than the step. One calculator jumped between all these structures, which is the likely cause of any warning on its trajectory's energy.", "known_errors": ["Against 15 barriers of small molecules on Ru, Rh, Ir and NiAl, derived from measurements (three are those of functionals that match molecular beams, one of them RPBE), the mean absolute error was 0.41 eV (46% of the mean size) in rev-vdW-DF2, 0.50 (55%) in r²SCAN+rVV10, 0.35 (39%) in optB88-vdW and 0.16 (18%) in RPBE. On average rev-vdW-DF2 put the 7 from the gas 0.56 eV (77%) too low, the 5 splittings on the surface 0.29 eV (31%) too low and the 3 recombinations 0.28 eV (22%) too high. In rev-vdW-DF2, 29 differences between them of over 0.2 eV (0.87 on average) were 58% off, and 86% had the right sign. So rev-vdW-DF2 missed our pass mark (0.2 eV and 25%, with differences under 50% off and 85% right in sign). RPBE met it. Trends between faces are barely tested. No measured case had a halogen, a precursor or a large ligand, or was on Mo or a silicide.", "No measured case had B, Si, P, a bare cluster or a C–C scission, and the error in an energy of formation grows with each atom.", "A random 162 steps were searched again on PET-MAD alone, about three times as hard and from another seed. In rev-vdW-DF2 its top was over 0.1 eV lower (about 14% of a typical barrier) in 24, and that much higher in 11. Only 10 of the lower ones were converged saddles that lead to the products, and those were at most 0.5 eV lower.", "As a test of the program alone, VASP made r²SCAN+rVV10 single points on the same structures for 1099 steps of smaller fragments without spin. Its barriers differed from our DFT code's by a mean 0.004 eV (0.6% of their mean size), and by at most 0.03."], "outcome": "The top is a saddle that was converged on DFT's forces, with a negative curvature along its mode. DFT relaxations from its two sides gave the structures before and after it. Those could stop at 0.05 eV/Å, so either may be a shelf and no true minimum.", "top_above_the_reactants_eV": {"rev-vdW-DF2": 1.08, "r²SCAN+rVV10": 1.16, "optB88-vdW": 1.02, "RPBE": 1.05, "range": "0.14 eV, 13% of their mean size (0.14 eV without RPBE)"}, "reaction_energy_eV": {"rev-vdW-DF2": 0.17, "r²SCAN+rVV10": 0.19, "optB88-vdW": 0.15, "RPBE": 0.2, "range": "0.05 eV, 28% of their mean size (0.04 eV without RPBE)", "signs": "agree"}, "rates": {"about": "By transition-state theory, at kT/h over the highest in free energy of the top and the two sides, with no tunnelling, diffusion or count of equivalent paths. Where two fragments meet, a constant is per site, and is to be multiplied by both coverages. The adsorbate's atoms vibrate harmonically on a rigid slab, with imaginary modes and those under 50 cm⁻¹ raised to that, which understates the entropy of what is loosely bound.", "°C": [200, 300, 400], "forward": {"rev-vdW-DF2_zero_point_change_to_the_top_eV": -0.04, "rev-vdW-DF2_prefactor_over_the_top_at_300_°C_per_s": "7.8e+12", "log10_rate_constant_per_s": {"rev-vdW-DF2": [1.8, 3.8, 5.2], "r²SCAN+rVV10": [0.9, 3.0, 4.5], "optB88-vdW": [2.4, 4.3, 5.6], "RPBE": [2.1, 4.0, 5.4], "range": [1.5, 1.3, 1.1], "range_without_RPBE": [1.5, 1.3, 1.1]}}, "backward": {"rev-vdW-DF2_zero_point_change_to_the_top_eV": -0.02, "rev-vdW-DF2_prefactor_over_the_top_at_300_°C_per_s": "7.8e+12", "log10_rate_constant_per_s": {"rev-vdW-DF2": [3.5, 5.2, 6.3], "r²SCAN+rVV10": [2.7, 4.5, 5.8], "optB88-vdW": [3.8, 5.4, 6.6], "RPBE": [4.0, 5.6, 6.7], "range": [1.3, 1.1, 0.9], "range_without_RPBE": [1.1, 0.9, 0.8]}}}, "in_rev-vdW-DF2": {"apart": {"B2*": "B to 6 Mo; B to 4 Mo", "B*": "B to 4 Mo"}, "along_the_path": {"before": {"eV_against_the_top_on_the_structures_mesh": -1.1, "parting_B1–B2_Å": 1.75, "bonded": "B to 4 Mo; B to 6 Mo"}, "top": {"eV_against_the_top_on_the_structures_mesh": 0.0, "parting_B1–B2_Å": 3.93, "bonded": "B to 3 Mo; B to 4 Mo"}, "after": {"eV_against_the_top_on_the_structures_mesh": -0.86, "parting_B1–B2_Å": 5.46, "bonded": "B to 4 Mo (×2)"}}, "at_the_top": {"bonds_to_the_slab_Å": {"B1–Mo(s)": [2.14, 2.29, 2.31], "B2–Mo(s)": [2.15, 2.29, 2.31, 2.36]}, "bader_charge_e": -1.41, "bader_charges_e": {"B1": -0.65, "B2": -0.76}, "work_function_eV": {"clean": 4.45, "with_it": 4.69}, "d_band_centre_of_the_bonded_atoms_when_clean_eV": -0.2, "largest_move_of_a_slab_atom_Å": 0.26, "wavenumbers_cm-1": "177i 311 318 353 501 534", "structure_Å": "B1 0.00 0.00 0.42; B2 2.85 -2.70 0.18; Mo(s) -0.21 -0.35 -1.68; Mo(s) 0.77 1.90 -0.61; Mo(s) -2.01 -1.09 0.06; Mo(s) 1.79 -2.22 -1.63; Mo(s) 3.87 -4.12 -1.40; Mo(s) 4.74 -1.72 -0.66; Mo(s) 1.86 -4.78 0.05"}}, "run_times": ["a search for a fragment's poses with the learned potential PET-MAD (68 atoms): 111 s on 16 vCPUs (Intel Xeon).", "a search for a step's saddles with the learned potential PET-MAD (68 atoms): 614 s on 16 vCPUs (AMD EPYC).", "rev-vdW-DF2 search for a saddle and its ends in our DFT code, with the learned potential PET-MAD choosing the steps (68 atoms): 1,929 s on 16 vCPUs (Intel Xeon).", "rev-vdW-DF2 relaxation of a slab in our DFT code (66 atoms): 29 s on 16 vCPUs (AMD EPYC).", "rev-vdW-DF2 single point on a slab in our DFT code, with a search for lower electronic states, 3 runs (66 to 68 atoms): 15 to 631 s each on 16 vCPUs (AMD EPYC, Intel Xeon).", "r²SCAN+rVV10 single point on a slab in our DFT code, with a search for lower electronic states, 2 runs (66 to 68 atoms): 109 to 188 s each on 16 vCPUs (AMD EPYC, Intel Xeon).", "optB88-vdW single point on a slab in our DFT code, with a search for lower electronic states, 2 runs (66 to 68 atoms): 31 to 109 s each on 16 vCPUs (AMD EPYC).", "RPBE single point on a slab in our DFT code, with a search for lower electronic states, 2 runs (66 to 68 atoms): 29 to 72 s each on 16 vCPUs (AMD EPYC, Intel Xeon).", "searches for saddles and their ends with a learned potential, and not DFT (68 atoms): 27 s on one shared H100.", "rev-vdW-DF2 force constants of an adsorbate by finite differences in our DFT code (68 atoms): 216 s on 16 vCPUs (Intel Xeon)."]}